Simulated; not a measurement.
{"formula": "MnIr4Ga3", "space_group": "Pmmm", "property": "magnetic moments under pressure", "method": {"name": "r²SCAN, from cells of slightly less and more volume with the shape and atoms relaxed, at 0 K", "program": "dft", "known_error": "In our tests of r²SCAN on three strongly magnetic metals, the net moment's fall with pressure was within 12% of the measured one in two of them, but three times too small in YFe₂, and in 29 crystals whose d ln m/d ln V was 1 or more, another meta-GGA found no magnetic order in half, and typically differed by a factor of two in the rest."}, "notes": ["The values leave out spin–orbit coupling.", "The remaining notes are on the crystal's structure and ground state.", "r²SCAN can give a metal moments that are too large, or that the real one lacks, and can choose the wrong order."], "values": {"log_moment_slope_with_log_volume": 0.42, "hydrostatic_bulk_modulus_GPa": 239}, "structure": {"cell": {"a": 3.027, "b": 4.285, "c": 8.553}, "sites": [["Mn", "1a", 0, 0, 0], ["Ir", "1f", 0.5, 0.5, 0], ["Ir", "1h", 0.5, 0.5, 0.5], ["Ir", "2s", 0.5, 0, 0.2573], ["Ga", "1c", 0, 0, 0.5], ["Ga", "2r", 0, 0.5, 0.2448]], "relaxed_in": "r²SCAN", "starting_structure": "a calculated one from the Alexandria database"}, "ground_state": {"method": "r²SCAN", "program": "dft", "energy_above_hull_meV_per_atom": 9, "magnetic_order": "antiferromagnetic"}, "notes_on_the_results": {"notes": ["With 2% less and more volume (steps of 0.02 in ln V), and the shape and atoms relaxed, in the same magnetic order, the pressure changes by +5.02 and −4.55 GPa, which is a bulk modulus of 239 GPa. Each 1% of volume changes a by 0.32%, b by 0.35% and c by 0.33%.", "The integral of the spin density's size, which is 0.57 μB per atom, changes by −0.86% when squeezed and by +0.84% when stretched, so d ln m/d ln V is 0.42.", "The remaining notes are on the crystal's structure and ground state.", "The crystal lies 9 meV per atom above another structure of this formula, one built by analogy with a form of MnRu₄Ga₃, in space group I4/mmm."]}, "run_times": {"this_property": ["r²SCAN relaxation in a fixed cell, 8 runs (32 atoms, 192 k-points, spin-polarised): from 1.9 min (2 steps) to 3.1 min (3 steps) on 16 vCPUs (AMD EPYC), summing to 19 min."]}}